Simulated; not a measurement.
{"subject": "a clean grain boundary", "material": "W (bcc)", "boundary": "Σ33 (441)[1-10] symmetric tilt boundary", "method": "Plane-wave PAW DFT in our DFT code, at 0 K, without vibrations or spin–orbit coupling. The cell is a periodic bicrystal of 88 atoms, with two equivalent boundaries about 12 Å apart. r²SCAN relaxed its atoms (to 0.01 eV/Å, from a shaken start in place of the program's test for saddles) and its third vector, with the other two held at r²SCAN's bulk lattice. The boundary's energy is the bicrystal's excess over the perfect crystal, on the same k-points in the plane. The work of separation is the energy to part one boundary into two faces in the same repeat, so it has no plastic work and no larger reconstruction. The faces are as the cut leaves them, and may keep part of the boundary. r²SCAN relaxed the faces on a coarser mesh, and their energy is on the bicrystal's. The values in PBEsol and RPBE are single points on r²SCAN's structures, scaled evenly to each method's own bulk volume. The bicrystal's mesh has 64 k-points, a Gaussian smearing of 0.15 eV is extrapolated to none, and the smooth cutoff's middle is 450 eV in r²SCAN, 450 eV in PBEsol and 450 eV in RPBE. The search for lower electronic states was on for these energies.", "search": "Potentials only proposed the structures. 3,724 trials, many with annealing, varied the grains' slide and the boundary's number of atoms, in repeats of up to 2 coincidence cells. Most ran on the learned potential NEP89, and the learned potential PET-MAD ranked the best. The first two searches, which were independent, ended on the same energy. r²SCAN relaxed 5 candidates, and this is the lowest that ended soundly, or the simplest within 0.003 J/m² plus 0.7% of it. The cut is the weakest that the potential found among 81 flat and wavy ones, with the two weakest compared in r²SCAN.", "lab_check": "This sort missed its lab check, of clean boundaries in metals. The median of three of our higher-energy boundaries stood for a polycrystal. The energies were measured hot, and ours are at 0 K. Works of separation are unchecked.", "our_tests": "These are of samples from all our crystals. Of 62 boundaries searched again, about three times as long and from other seeds, 4 fell by 3 to 5% in energy and no other by over 1%. In 30, grains 1.7 times as thick changed the energy by 1.3% on average (at most 6.5%), and the excess volume by 0.03 Å (10% of its mean). Relaxing 13 again, with no symmetry and the program's own tolerances and test for saddles, left 12 within 0.5%, while one grain of the other transformed. On six, VASP's r²SCAN was within 3% of our DFT code's in the work of separation, and in the energy within 4%, or 0.003 J/m² for a twin of 0.02.", "geometry": {"relation": "The upper grain is the lower one turned by 180° about the boundary's normal.", "disorientation_deg": 20.1, "lower_grain's_directions": {"x": "[1-10]", "y": "[11-8]"}, "r²SCAN_lattice_constants_A": [3.169, 3.169, 3.169], "in_series": ["symmetric tilt about [1-10], at 159.9° (the tilt angle, which is 0° on (001))"]}, "boundary_energy_J_m2": {"r²SCAN": 2.606, "PBEsol": 2.496, "RPBE": 2.327}, "work_of_separation_J_m2": {"r²SCAN": 4.96, "PBEsol": 5.15, "RPBE": 4.3}, "agreement": "The methods agree on the sign of the boundary's energy, and span 11% of r²SCAN's value. The methods agree on the sign of the work of separation, and span 17% of r²SCAN's value.", "r²SCAN_plain_faces": {"about": "r²SCAN relaxed the perfect crystal's slab, 14 Å thick or more and in its smallest repeat, at the flat cut on this plane that the potential found weakest. Where the grains' planes differ, it's the mean of their two slabs. The work to those faces is the work of that cleaving less the boundary's energy.", "work_of_cleaving_the_perfect_crystal_J_m2": 7.54, "work_of_separation_to_those_faces_J_m2": 4.93}, "r²SCAN_form": {"about": "A bond joins atoms within 3.83 Å. An atom is disturbed if its nearest shells, of twelve or more atoms, lie, as a root mean square, over a tenth of the shortest bond from their places in either grain. A hole's radius is the distance from its middle to the nearest nucleus. Counts are for one boundary.", "excess_volume_A3_per_A2": 0.3, "repeat_in_coincidence_cells": 1, "repeat's_area_A2": 57.7, "the_boundary's_plane_is": "no mirror or glide plane", "disturbed_atoms_per_nm2": 29.5, "net_bonds_missing_per_nm2": 10.4, "bonds_cut_in_separation_per_nm2": 57.2, "shortest_distances_A": {"bicrystal": {"W–W": 2.47}, "bulk": {"W–W": 2.74}}, "roomiest_hole's_radius_A": {"bicrystal": 2.14, "bulk": 1.77}}, "r²SCAN_sites": {"about": "The 12 most disturbed of the boundary's unlike sites, and then the bulk's.", "columns": ["element", "height_over_the_boundary_A", "in_each_repeat", "bonds", "shortest_bond_A", "mean_bond_A", "voronoi_volume_A3", "bader_charge_e"], "rows": [["W", -0.61, 1, 11, 2.47, 2.79, 15.5, -0.17], ["W", 0.61, 1, 11, 2.47, 2.83, 16.1, -0.16], ["W", 0.65, 1, 15, 2.68, 3.09, 18.2, 0.07], ["W", 0.58, 1, 13, 2.65, 2.95, 16.6, -0.15], ["W", 2.45, 1, 12, 2.47, 2.85, 15.6, -0.17], ["W", -2.4, 1, 12, 2.48, 2.84, 15.6, -0.13], ["W", -0.62, 1, 13, 2.61, 2.89, 15.7, -0.12], ["W", -0.72, 1, 15, 2.76, 3.11, 18.5, 0.05], ["W", -0.61, 1, 14, 2.72, 2.99, 17.0, -0.03], ["W", 1.06, 1, 14, 2.68, 3.03, 18.1, 0.13], ["W", -1.15, 1, 14, 2.71, 3.05, 18.3, 0.14], ["W", 2.64, 1, 13, 2.65, 2.89, 16.3, 0.09], ["W", "bulk", null, 14, 2.74, 2.93, 15.9, 0.0]]}, "r²SCAN_other_forms": [{"repeat_in_coincidence_cells": 1, "boundary_energy_J_m2": 2.681, "excess_volume_A3_per_A2": 0.27}, {"repeat_in_coincidence_cells": 2, "boundary_energy_J_m2": 2.699, "excess_volume_A3_per_A2": 0.24}], "r²SCAN_structure": {"about": "The relaxed bicrystal, in Cartesian Å. One boundary lies at z = 12.43, and the other at about 0.", "cell": [[4.482, 0.0, 0.0], [2.241, 12.872, 0.0], [0.0, 0.0, 24.862]], "atoms": ["W 2.24 2.90 0.58", "W 4.48 4.49 0.61", "W 4.48 1.26 0.65", "W 4.48 12.43 1.06", "W 2.24 10.57 1.55", "W 4.48 9.04 1.72", "W 2.24 7.51 1.89", "W 4.48 6.14 2.45", "W 2.24 4.58 2.64", "W 4.48 2.99 2.83", "W 2.24 1.43 2.98", "W 2.24 12.73 3.26", "W 4.48 11.15 3.57", "W 2.24 9.53 3.93", "W 4.48 8.02 4.25", "W 2.24 6.47 4.57", "W 4.48 4.91 4.85", "W 2.24 3.36 5.04", "W 4.48 1.79 5.23", "W 2.24 0.23 5.47", "W 2.24 11.53 5.76", "W 4.48 9.96 6.11", "W 2.24 8.40 6.45", "W 4.48 6.85 6.79", "W 2.24 5.30 7.06", "W 4.48 3.75 7.26", "W 2.24 2.18 7.45", "W 4.48 0.61 7.64", "W 4.48 11.91 7.94", "W 2.24 10.34 8.27", "W 4.48 8.80 8.69", "W 2.24 7.23 9.04", "W 4.48 5.69 9.35", "W 2.24 4.13 9.52", "W 4.48 2.56 9.62", "W 2.24 0.95 9.83", "W 2.24 12.27 10.03", "W 4.48 10.86 10.52", "W 2.24 9.36 10.75", "W 4.48 7.60 11.28", "W 2.24 5.96 11.72", "W 2.24 2.69 11.81", "W 4.48 4.29 11.82", "W 4.48 1.10 11.82", "W 4.48 9.97 13.01", "W 2.24 8.38 13.04", "W 2.24 11.61 13.08", "W 2.24 0.44 13.50", "W 4.48 2.30 13.98", "W 2.24 3.83 14.15", "W 4.48 5.37 14.32", "W 2.24 6.74 14.88", "W 4.48 8.29 15.07", "W 2.24 9.88 15.27", "W 4.48 11.44 15.41", "W 4.48 0.15 15.69", "W 2.24 1.72 16.00", "W 4.48 3.34 16.36", "W 2.24 4.85 16.69", "W 4.48 6.40 17.00", "W 2.24 7.96 17.29", "W 4.48 9.51 17.47", "W 2.24 11.08 17.66", "W 4.48 12.65 17.91", "W 4.48 1.35 18.19", "W 2.24 2.91 18.54", "W 4.48 4.48 18.88", "W 2.24 6.02 19.23", "W 4.48 7.57 19.49", "W 2.24 9.13 19.69", "W 4.48 10.69 19.88", "W 2.24 12.26 20.07", "W 2.24 0.96 20.37", "W 4.48 2.53 20.71", "W 2.24 4.08 21.12", "W 4.48 5.64 21.47", "W 2.24 7.18 21.78", "W 4.48 8.75 21.95", "W 2.24 10.31 22.05", "W 4.48 11.93 22.26", "W 4.48 0.60 22.46", "W 2.24 2.01 22.95", "W 4.48 3.51 23.19", "W 2.24 5.28 23.72", "W 4.48 6.91 24.15", "W 4.48 10.18 24.24", "W 2.24 8.58 24.25", "W 2.24 11.77 24.25"]}, "run_times": ["search for the boundary's low forms, on the learned potential NEP89 (in LAMMPS) and the learned potential PET-MAD, 2 runs: 352 to 909 s each on 16 vCPUs (Intel Xeon).", "r²SCAN relaxation of the bulk, in our DFT code (1 atoms): 18 s on 16 vCPUs (AMD EPYC).", "r²SCAN relaxation of one form of the boundary, with single points of it and of the perfect crystal, in our DFT code, 3 runs (88 to 94 atoms): 560 to 687 s each on 16 vCPUs (AMD EPYC 9755, Intel Xeon).", "r²SCAN relaxation of one form of the boundary, with single points of it and of the perfect crystal, in our DFT code, 2 runs (182 to 186 atoms): 724 to 954 s each on 32 vCPUs (AMD EPYC, AMD EPYC 9755).", "r²SCAN single points of the bicrystal and the perfect crystal, in our DFT code, 2 runs (88 atoms): 1,005 to 2,075 s each on 16 vCPUs (AMD EPYC, Intel Xeon).", "search for the weakest cut, on the learned potential PET-MAD (88 atoms): 48 s on 16 vCPUs (Intel Xeon).", "r²SCAN relaxation and single point of the cleaved cell, in our DFT code, 2 runs (88 atoms): 1,129 to 1,683 s each on 32 vCPUs (AMD EPYC 9755, Intel Xeon).", "PBEsol relaxation of the bulk, in our DFT code (1 atoms): 13 s on 16 vCPUs (AMD EPYC).", "PBEsol single points of the bicrystal and the perfect crystal, in our DFT code (88 atoms): 486 s on 16 vCPUs (AMD EPYC).", "PBEsol single point of the cleaved cell, in our DFT code (88 atoms): 328 s on 32 vCPUs (AMD EPYC).", "RPBE relaxation of the bulk, in our DFT code (1 atoms): 14 s on 16 vCPUs (AMD EPYC).", "RPBE single points of the bicrystal and the perfect crystal, in our DFT code (88 atoms): 617 s on 16 vCPUs (Intel Xeon).", "RPBE single point of the cleaved cell, in our DFT code (88 atoms): 720 s on 32 vCPUs (AMD EPYC 9755).", "r²SCAN single points of the bicrystal and the perfect crystal, in our DFT code (186 atoms): 4,279 s on 32 vCPUs (AMD EPYC 9755).", "search for the perfect crystal's weakest flat cut, on the learned potential PET-MAD (51 atoms): 38 s on 8 vCPUs (AMD EPYC).", "r²SCAN relaxation and single point of the cleaved cell, in our DFT code (51 atoms): 646 s on 16 vCPUs (Intel Xeon 6975P-C)."]}